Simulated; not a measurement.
{"formula": "CoO", "space_group": "R-3m", "property": "magnetic ground state among collinear orders", "method": {"name": "r²SCAN+U (U = 2.3 eV on Co)", "program": "dft", "known_error": "On oxides and halides with a U in our tests, it told rightly whether a magnet has a net moment or is an antiferromagnet in 158 of 184, missed measured ordered moments by 0.3 μB on average, and gave an order to 10 of 11 that really have none. Its competing phases and elements may have used one too. Put on one zero, their energies agreed within 0.13 meV per atom in nine of ten, but about one magnetic run in fifty ended in another state."}, "notes": ["The moments are spins alone, and a site's is that within a sphere whose radius is about 0.4 of its atom's shortest bond.", "In our tests on oxides, the gap in r²SCAN with a U missed measured ones by 0.5 eV on average, and was about as often too wide as too narrow.", "With a U, an order of the d orbitals can distort a crystal far more than it really does."], "caution": "Some of these results are doubtful; see the notes after them.", "structure": {"cell": {"a": 3.025, "c": 7.321}, "sites": [["Co", "3a", 0, 0, 0], ["O", "3b", 0, 0, 0.5]], "relaxed_in": "r²SCAN+U (U = 2.3 eV on Co)", "starting_structure": "a measured one from the Crystallography Open Database"}, "values": {"magnetic_order": "antiferromagnetic", "kind_of_order_is_decided_in_this_method": true, "net_moment_μB_per_formula_unit": 0.0, "site_moments_μB": {"Co": [2.59, -2.59]}, "list_of_orders": [{"order": "the ground state's order (spins opposed in all of the Co–Co pairs at 3.01 Å, none at 3.04 Å and all at 4.28 Å)", "energy_meV_per_magnetic_atom": -68}, {"order": "spins opposed in 1/3 of the Co–Co pairs at 3.01 Å, 2/3 at 3.04 Å and all at 4.28 Å", "energy_meV_per_magnetic_atom": -59}, {"order": "spins opposed in half of the Co–Co pairs at 3.01 Å, none at 3.04 Å and half at 4.28 Å", "energy_meV_per_magnetic_atom": -38}, {"order": "spins opposed in 1/3 of the Co–Co pairs at 3.01 Å, 2/3 at 3.04 Å and 2/3 at 4.28 Å", "energy_meV_per_magnetic_atom": -36}, {"order": "parallel spins", "energy_meV_per_magnetic_atom": 0}]}, "measured": ["The measured magnetic order is antiferromagnetic, in a type-II pattern, at 6 K, by elastic neutron scattering, on a single crystal (Yamani et al., arXiv:1003.4166, 2010).", "The measured ordered moment of its Co atoms is 3.98 μB, at a low temperature (quoted by Yamani et al., arXiv:1003.4166, 2010).", "A real order can be non-collinear, or repeat over a longer distance than any of the few arrangements that are calculated.", "An ordered moment that is measured by neutrons includes the orbital part, and in an antiferromagnet is lowered by zero-point fluctuations of the spins, while a calculated one is the spin within a sphere."], "ground_state": {"method": "r²SCAN+U", "program": "dft", "energy_above_hull_meV_per_atom": 0}, "notes_on_the_results": {"notes": ["By their coarse meshes of k-points, the list's energies can be several meV off.", "The crystal's structure is within 0.1 Å of space group Fm-3m.", "The crystal's relaxation began in space group Fm-3m with 2 atoms in the primitive cell, and didn't keep that symmetry.", "The lowest calculated mixture of competing phases rests on the fitted energy of Co, with which that metal's compounds are usually off by 0.1 eV for each of its atoms, and seldom by over 0.3. Alloys and other metal-rich compounds of Co are left out in r²SCAN+U, and one of them might lower the mixture.", "Spins are opposed in all of the Co–Co pairs at 3.00 Å and in none at 3.03 Å. The spins form alternating (001) layers, 2.4 Å apart. In the usual cubic axes of the undistorted crystal, they are (111) layers. The pairs that O bridges at over 140° are Co–O–Co at 4.26 Å (180°), all opposed.", "This is the lowest state found from ten collinear starts. The list's distances and energies, per Co, are from rougher runs with fewer k-points, on the structure relaxed from parallel spins. With the two compared states relaxed and with the full k-points, this state lies 69 meV per Co below parallel spins. The list leaves out further states, from −21 up.", "The electrons with a U may settle in several states, and this is the lowest that a search found in this cell. The orbitals with a U have less symmetry than the starting structure, and the atoms were free to follow. A run that starts from free atoms' orbitals, with high parallel spins, ends instead in a metal. That lies 448 meV per atom above the lowest state that a search of the orbitals finds, with both on a starting guess that a learned potential had relaxed and DFT hadn't."]}}